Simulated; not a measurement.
{"formula": "Tl6TaVS8", "space_group": "P-43m", "property": "spin–orbit splittings at the band edges", "method": {"name": "r²SCAN with spin–orbit coupling", "program": "dft", "known_error": "In our tests on 11 semiconductors with no atom heavier than tellurium, r²SCAN's split-off energies were typically 5% under the measured ones (in Carrier and Wei, arXiv:cond-mat/0403409), while its gaps are usually too narrow, and its spin splittings have had only one test against measurement (Sakano et al., arXiv:1205.3005)."}, "notes": ["The bands, and so the gap, were made self-consistent with spin–orbit coupling, with no atom moved.", "The remaining notes are on the crystal's structure and ground state.", "The gap in r²SCAN+rVV10 is typically 20 to 30% too narrow, by our tests."], "structure": {"cell": {"a": 7.579}, "sites": [["Tl", "3c", 0, 0.5, 0.5], ["Tl", "3d", 0.5, 0, 0], ["Ta", "1a", 0, 0, 0], ["V", "1b", 0.5, 0.5, 0.5], ["S", "4e", 0.1733, 0.1733, 0.1733], ["S", "4e", 0.6643, 0.6643, 0.6643]], "relaxed_in": "r²SCAN+rVV10", "starting_structure": "a calculated one from the Materials Project"}, "values": {"r²SCAN_gap_without_the_coupling_eV": 2.15, "r²SCAN_gap_with_the_coupling_eV": 2.11, "valence_top_at": "M", "conduction_bottom_at": "M", "valence_spin_splitting_meV": 0, "valence_spin_splitting_coefficient_α_eV_Å": 0.06, "conduction_spin_splitting_meV": 0, "conduction_spin_splitting_coefficient_α_eV_Å": "under 0.05"}, "ground_state": {"method": "r²SCAN+rVV10", "program": "dft", "energy_above_hull_meV_per_atom": 2, "magnetic_order": "none"}, "notes_on_the_results": {"notes": ["Without the coupling, neither edge is a threefold level that lies clear of the other bands, so no split-off energy is given.", "Spins at the valence edge: the band's two branches lie within 1 meV of each other. Near M they part by 2αk, with a linear coefficient α of 0.06 eV Å across [0 0 1] and next to nothing along it. The two branches carry next to no spin.", "Spins at the conduction edge: the band's two branches lie within 1 meV of each other. Near M they have no splitting that is linear in k, or one with a coefficient under 0.05 eV Å. The fit gives about 0.038, which is too small to be resolved here."]}, "run_times": {"this_property": ["r²SCAN single point, 2 runs (16 atoms): 13 s (3×3×3 k-mesh) and 22 s (5×5×5 k-mesh) on 4 vCPUs (Intel Xeon).", "r²SCAN single point with band energies, 2 runs (16 atoms, 3×3×3 k-mesh): 20 s (bands at 3 k-points) and 34 s (bands at 15 k-points) on 4 vCPUs (Intel Xeon).", "r²SCAN+SOC single point with band energies (16 atoms, 3×3×3 k-mesh, with a search for the band edges over many further k-points): 64 s on 16 vCPUs (Intel Xeon).", "Together these used 23 vCPU-minutes."]}}